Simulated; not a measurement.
{"formula": "KMo3Te3", "space_group": "P6_3/m", "property": "surface energy and work function", "of": {"face": "(2 1 -3 0)", "termination": "Te, with half a plane of Mo2Te4 at 1.66 Å, K at 2.21 Å, 2 Mo at 2.50 Å, Te at 3.15 Å and 2 Mo at 4.02 Å beneath it as cut"}, "method": {"name": "r²SCAN+rVV10 on a slab", "program": "dft", "known_error": "In our r²SCAN tests, work functions were 0.2 eV too low on average and up to 0.7 (37 faces of 16 crystals), and five elements' mean surface energies within 21% of measurement; compounds' are untested."}, "notes": ["The surface stress is rough: in our test on one face of a metal, it went from 0.8 to 1.9 N/m with the mesh and the thickness.", "The cut isn't flat, but goes round some atoms.", "The cut breaks 15.4 K–Te (3.59 to 3.69 Å) bonds per nm², for the two new faces together.", "The slab is bare and stoichiometric. A learned potential (PET-OMat) chose its cut and starting positions, from which r²SCAN+rVV10 relaxed it, with its middle held. A reconstruction may have been missed, and no other thickness was tried.", "The values leave out spin–orbit coupling."], "caution": "Some of these results are doubtful; see the notes after them.", "values": {"surface_energy_J_per_m2": 0.34, "work_function_eV": 3.65, "tensile_surface_stress_averaged_over_directions_N_per_m": 0.2, "outer_atoms_move_out_from_slab_middle_A": {"Te": -0.03}}, "structure": {"cell": {"a": 9.637, "c": 4.589}, "sites": [["K", "2c", "1/3", "2/3", 0.25], ["Mo", "6h", 0.031, 0.1711, 0.25], ["Te", "6h", 0.3659, 0.3009, 0.25]], "relaxed_in": "r²SCAN+rVV10", "starting_structure": "a calculated one from the Materials Project", "slab": {"atoms": 56, "thickness_A": 12.6, "surface_cell": {"a": 4.59, "b": 25.5, "gamma": 90.0}}}, "ground_state": {"method": "r²SCAN+rVV10", "program": "dft", "energy_above_hull_meV_per_atom": 0, "magnetic_order": "none"}, "notes_on_the_results": {"notes": ["The atoms of so soft a crystal can stay where the learned potential left them, with forces under the limit, so the outer atoms' moves are unsure.", "The remaining notes are on the crystal's structure and ground state.", "The ground state's bands, in r²SCAN+rVV10, touch or overlap only slightly, and that functional can close a real gap."]}, "run_times": {"this_property": ["The learned potential PET-OMat, first guess at the structure, which DFT may not use (14 atoms): 12 s on 4 vCPUs (Intel Xeon).", "The learned potential PET-OMat, screening and relaxations of candidate slabs, 3 runs (at most 128 atoms): from 76 s (1 face) to 4.7 min (14 faces) on 16 vCPUs (AMD EPYC), summing to 7.4 min.", "r²SCAN+rVV10 relaxation in a fixed cell, 3 runs (cell with vacuum): from 28 s (28 atoms, 32 k-points, 5 steps) to 2.4 min (56 atoms, 16 k-points, 6 steps) on 16 vCPUs, summing to 4.1 min.", "r²SCAN+rVV10 single point, 4 runs: from 22 s (14 atoms, 576 k-points) to 2.3 min (56 atoms, 36 k-points, cell with vacuum) on 16 vCPUs, summing to 5.0 min.", "r²SCAN+rVV10 single point, 2 runs (14 atoms): 59 s (756 k-points) and 1.9 min (672 k-points) on 4 vCPUs (Intel Xeon).", "Together these used 4.6 vCPU-hours.", "These runs were for 3 cuts of its faces together."]}}